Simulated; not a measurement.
{"fragment": "SiH2I2", "formula": "SiH2I2", "covered_by": "W*, 23 in the cell, or 18.5 a nm²", "face": "tetragonal WSi₂(112)", "about": "Part of a network of reactions for the thermal atomic layer deposition of WSi2 on itself. The slab was cut from the crystal at rev-vdW-DF2's lattice (a = 3.226, c = 7.858 Å), and is 8.4 Å thick, with its lowest 57% of atoms held and Si outermost. In rev-vdW-DF2 it had the lowest surface energy of 19 endings of 9 low-index faces that aren't polar, each in its smallest cell, at chemical potentials midway between those of the film's equilibria with its two neighbouring solids. In rev-vdW-DF2's tests of this slab with Cl, CO and an adatom, a finer k-mesh than the energies' moved an energy of adsorption by up to 0.005 eV (0.3%), a wider cell (where the site was the same) by 0.04 eV (2.4%), and more held layers by 0.09 eV (5.5%), where the percentages are of those energies' mean size. Its outer atoms shift off their symmetric places, in patterns that lie within 0.02 eV a cell of one another. The film is taken to be this form of the crystal, though it may grow in another, or be amorphous.", "method": "Plane-wave PAW DFT in our DFT code. rev-vdW-DF2 made the structures and vibrations, from starts that learned potentials proposed, and r²SCAN+rVV10, optB88-vdW and RPBE are single points on those structures. optB88-vdW is close kin to rev-vdW-DF2, so their agreement shows little. RPBE has no dispersion, so it binds large fragments too weakly, to the slab and to each other. A star marks what is adsorbed. Energies are electronic, with no zero-point energy unless they say so. PET-MAD ran with D3 dispersion. The slab is W24Si60, with its lowest 48 atoms held, in a cell of 1.24 nm² by 30 Å, with a dipole correction. Its k-mesh is 2×2 shifted for structures and 3×3 for energies, which are extrapolated from a Gaussian smearing of 0.2 eV. Each energy had a search for lower electronic states. rev-vdW-DF2's also tested for a magnet, and the other methods have spin only where it found one. In a bond or a structure the slab's atoms are marked (s) and the layer's (l), and z is from the slab's highest atom under the layer alone. Atoms count as bonded within 1.22 times the sum of their covalent radii plus 0.1 Å, and hollows of different stacking aren't told apart. Wavenumbers are with the slab held still, so by the reduced mass the stretch of a bond to one of its atoms is too low, by up to about half where that atom is much the lighter. The layer is held still too, so the stretch of a heavy atom's bond to one of its light atoms can be several times too low. The layer serves as the surface. Its atoms stay near their places in the lowest arrangement found in which all touch the slab, and none of the slab's moves by over about 1.8 Å. Each energy is taken against that layer alone. Whatever the equation names is added to the whole layer. Whether such a layer would form, or last at a process's temperature, isn't tested here.", "the_layer_alone_in_rev-vdW-DF2": {"copies_by_their_bonds": {"W to 1 Si": 8, "W to 5 Si and 2 W": 5, "W to 2 Si": 4, "W to 3 Si and 1 W": 3, "W to 2 Si and 1 W": 2, "W to 5 Si and 1 W": 1}, "contacts_of_bonding_length_between_copies": {"W–W": 73}}, "known_errors": ["Against 9 binding energies of H, O and small molecules on Ru, Rh and Ir, derived from measurements, the mean absolute error was 0.33 eV (29% of the mean size) in rev-vdW-DF2, 0.49 (43%) in r²SCAN+rVV10, 0.33 (29%) in optB88-vdW and 0.29 (25%) in RPBE. In rev-vdW-DF2, all of them were too strong. RPBE's error is mostly that of NH₃ and two alkanes, which it binds too weakly or not at all. In rev-vdW-DF2, 7 differences between them of over 0.2 eV (0.61 on average) were 25% off, and 100% had the right sign. So rev-vdW-DF2 missed our pass mark (0.2 eV and 25%, with differences under 50% off and 85% right in sign). Trends between faces are barely tested. No measured case had a halogen, a precursor or a large ligand, or was on Mo or a compound.", "That check is of clean faces. Among spectators only two values were checked, water's binding among O on Ru and CO's barrier to burning among O on Rh (with 0.44 of a layer, against the measured 0.5), and the mean absolute error was 0.18 eV (20% of the mean size) in rev-vdW-DF2, 0.33 (37%) in r²SCAN+rVV10, 0.18 (21%) in optB88-vdW and 0.27 (30%) in RPBE. These are too few for a pass.", "A lower arrangement may exist. A fragment that is no step's reactant has seldom had such a start.", "Of 161 random states and tops on covered faces, a search twice as long from another seed found one lower by over 0.1 eV for 29 (18%), by 1.12 eV at most, and only a higher one for 25. It found one for 1 of the 2 that had none.", "In 14 random cases with no spin in the narrower cells, VASP's r²SCAN+rVV10 gave the saddles' heights over their two ends within 0.008 eV of this program's on average (1.0% of their mean size), and 0.04 eV at worst."], "search": "The learned potential PET-MAD relaxed 112 starts, and then 64 changes to the lowest. The starts brought the free molecule down onto the layer, so a lower form may lie behind a barrier. Another learned potential relaxed the lowest again, with more starts. DFT relaxed 2 of the proposed structures.", "reaction": "SiH2I2(g) → SiH2I2*", "its_energy_eV": {"covered": {"rev-vdW-DF2": -2.08, "r²SCAN+rVV10": -2.28, "optB88-vdW": -2.15, "RPBE": -1.18, "range": "1.10 eV, 57% of their mean size (0.20 eV without RPBE)", "signs": "agree"}, "clean": {"rev-vdW-DF2": -0.63, "r²SCAN+rVV10": -0.66, "optB88-vdW": -0.7, "RPBE": 0.18}}, "rise_from_the_clean_face_eV": {"rev-vdW-DF2": -1.45, "r²SCAN+rVV10": -1.62, "optB88-vdW": -1.45, "RPBE": -1.37, "range": "0.25 eV, 17% of their mean size (0.17 eV without RPBE)", "signs": "agree"}, "in_rev-vdW-DF2": {"bonded": "I to 1 W (×2)", "bonded_on_the_clean_face": "no bond to the slab", "bonds_to_the_slab_Å": {"I1–W(l)": [2.73], "I5–W(l)": [2.75]}, "own_bonds_Å": {"I1–Si2": 2.63, "Si2–H3": 1.5, "Si2–H4": 1.51, "Si2–I5": 2.6}, "bader_charge_e": -0.22, "bader_charges_e": {"I1": -0.34, "Si2": 1.73, "H3": -0.62, "H4": -0.63, "I5": -0.35}, "work_function_eV": {"the_layer_alone": 4.53, "with_it": 3.95}, "wavenumbers_cm-1": "17 22 30 42 82 109 116 174 225 313 525 657 826 2045 2131", "structure_Å": "I1 0.00 0.00 5.15; Si2 -2.46 0.25 6.07; H3 -3.19 -0.83 5.33; H4 -2.56 0.03 7.56; I5 -3.77 2.39 5.40; W(l) -0.55 0.11 2.48; W(l) -3.86 2.33 2.66"}, "notes": ["SiH2I2* is bound differently on the clean face (no bond to the slab), so the two faces' values are of unlike states."], "doubts": ["Some of these results are doubtful; see the notes after them."], "notes_on_the_results": {"doubts": ["In rev-vdW-DF2 1 of 2 starts of SiH2I2* didn't stay as they were. The lowest of those became SiH* + H* + 2 I*, 4.54 eV below the given state, which may be short-lived.", "On PET-MAD 108 of 112 starts of SiH2I2* broke up, so it may split as it lands. Its state is only the lowest that stayed whole.", "The layer itself may not last. In rev-vdW-DF2 a structure of it in which a copy rose out of contact with the slab lay 0.14 eV lower, and was set aside."]}, "run_times": ["a search for a fragment's layers with the learned potential PET-MAD (112 atoms): 5,081 s on 16 vCPUs (AMD EPYC).", "anneals by molecular dynamics, and relaxations with a learned potential, and not DFT (107 atoms): 39 s on one shared H100.", "relaxations with a learned potential, and not DFT, 2 runs (107 to 112 atoms): 2 to 14 s each on one shared H100.", "rev-vdW-DF2 relaxation of a slab in our DFT code, 6 runs (107 to 112 atoms): 163 to 1,042 s each on 16 vCPUs (AMD EPYC, Intel Xeon).", "rev-vdW-DF2 single point on a slab in our DFT code, with a search for lower electronic states, 4 runs (107 to 112 atoms): 38 to 632 s each on 16 vCPUs (AMD EPYC).", "a search for a fragment's poses with the learned potential PET-MAD (112 atoms): 1,930 s on 16 vCPUs (Intel Xeon).", "r²SCAN+rVV10 single point on a slab in our DFT code, with a search for lower electronic states, 2 runs (107 to 112 atoms): 255 to 297 s each on 16 vCPUs (AMD EPYC, Intel Xeon).", "optB88-vdW single point on a slab in our DFT code, with a search for lower electronic states, 2 runs (107 to 112 atoms): 81 to 103 s each on 16 vCPUs (AMD EPYC, Intel Xeon).", "RPBE single point on a slab in our DFT code, with a search for lower electronic states, 2 runs (107 to 112 atoms): 72 to 76 s each on 16 vCPUs (AMD EPYC).", "rev-vdW-DF2 force constants of an adsorbate by finite differences in our DFT code (112 atoms): 468 s on 16 vCPUs (AMD EPYC)."]}